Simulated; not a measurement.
{"formula": "NaLi2PO4", "space_group": "Pnma", "property": "band gap", "method": {"name": "HSE06, without phonons or spin–orbit coupling, but for the values that name the coupling", "program": "dft"}, "structure": {"cell": {"a": 9.944, "b": 6.867, "c": 4.899}, "sites": [["Na", "4c", 0.1122, 0.25, 0.2389], ["Li", "8d", 0.1558, 0.0004, 0.7092], ["P", "4c", 0.4027, 0.25, 0.7023], ["O", "4c", 0.0562, 0.25, 0.7428], ["O", "4c", 0.3804, 0.25, 0.3888], ["O", "8d", 0.1618, 0.5657, 0.3251]], "relaxed_in": "r²SCAN", "starting_structure": "a measured one from the Crystallography Open Database"}, "values": {"band_gap_eV": 7.25, "gap_type": "direct", "valence_top_at": "Γ", "conduction_bottom_at": "Γ", "least_direct_gap_eV": 7.25, "band_gap_with_spin_orbit_eV": 7.24}, "ground_state": {"method": "r²SCAN", "program": "dft", "energy_above_hull_meV_per_atom": 0, "band_gap_eV": 6.13, "magnetic_order": "none"}, "notes_on_the_results": {"notes": ["The gap with spin–orbit coupling is HSE06's, less the 0.01 eV that the coupling takes from the gap in r²SCAN on this structure."], "on_the_method": {"known_error": "In our tests on 19 crystals other than halides to which it gave over 6 eV, HSE06 missed the measured gap, mostly an edge of absorption, by 0.65 eV on average, and was usually too narrow."}}, "run_times": {"this_property": ["HSE06 single point with band energies (32 atoms, 16 k-points, bands at 4 k-points): 25 s on 16 vCPUs (AMD EPYC).", "r²SCAN+SOC single point with band energies (32 atoms, 36 k-points, with a search for the band edges over many further k-points): 20 s on 16 vCPUs (AMD EPYC).", "Together these used 12 vCPU-minutes.", "Of these, the runs added for a study of the band edges with spin–orbit coupling (methods run: r²SCAN+SOC) used 5.3 vCPU-minutes.", "A calculation may also rest on runs that weren't added for it."]}}